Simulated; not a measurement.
{"formula": "ScHfZn2", "space_group": "P4/mmm", "property": "magnetic ground state among collinear orders", "method": {"name": "r²SCAN", "program": "dft", "known_error": "On metals with no moment on V to Ni or in an f shell in our tests, it told rightly whether a magnet has a net moment or is an antiferromagnet in 4 of 7, gave moments to 7 of 18 that have no magnetic order, and made weak magnets' moments several times too large. Its competing phases and elements may have used any of our builds. Put on one zero, their energies agreed within 0.13 meV per atom in nine of ten, but about one magnetic run in fifty ended in another state."}, "notes": ["The moments are spins alone, and a site's is that within a sphere whose radius is about 0.4 of its atom's shortest bond.", "The values leave out spin–orbit coupling."], "values": {"magnetic_order": "antiferromagnetic", "kind_of_order_is_decided_in_this_method": true, "net_moment_μB_per_formula_unit": 0.0, "site_moments_μB": {"Sc": [0.1, -0.1], "Hf": [0.14, -0.14]}}, "structure": {"cell": {"a": 3.279, "c": 6.702}, "sites": [["Sc", "1a", 0, 0, 0], ["Hf", "1b", 0, 0, 0.5], ["Zn", "2h", 0.5, 0.5, 0.2498]], "relaxed_in": "r²SCAN", "starting_structure": "a calculated one from the Alexandria database"}, "ground_state": {"method": "r²SCAN", "program": "dft", "energy_above_hull_meV_per_atom": 18}, "notes_on_the_results": {"notes": ["Spins are opposed in half of the Hf–Hf pairs at 3.28 Å and in half of the Sc–Sc pairs at 3.28 Å. Each spin is spread over several atoms or lies between them. The spin density's absolute value adds up to 0.46 μB per formula unit, and the moments within atomic spheres, without their signs, to 0.24. The state that counts as parallel spins has a net moment of 0.30 μB per formula unit. DFT often gives a metal weak moments that the real one lacks, so this one's may not be real.", "This is the lowest state found from eight collinear starts. With the two compared states relaxed and with the full k-points, this state lies 2.2 meV per Sc or Hf atom below parallel spins. On the structure relaxed from parallel spins, this order lies 2.1 meV per Sc or Hf atom below them with the full k-points, and 2.3 below them with a finer mesh."]}}